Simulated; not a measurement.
{"formula": "Ag2ReCl7", "space_group": "C2/c", "property": "magnetic ground state among collinear orders", "method": {"name": "r²SCAN+rVV10", "program": "dft", "known_error": "On oxides and halides that come out as metals without a U in our tests, it told rightly whether a magnet has a net moment or is an antiferromagnet in 25 of 44, and gave moments to 32 of 38 that have no magnetic order. Its competing phases and elements may have used any of our builds. Put on one zero, their energies agreed within 0.13 meV per atom in nine of ten, but about one magnetic run in fifty ended in another state."}, "notes": ["The moments are spins alone, and a site's is that within a sphere whose radius is about 0.4 of its atom's shortest bond. That holds only a third to three quarters of a 4d or 5d ion's spin.", "A label such as Cl1 counts that element's sites, in the structure's order.", "The values with spin–orbit coupling rest on a further run, with no atom moved and the spins started along c. All the others leave it out.", "The polarisation is averaged over about 0.1 eV.", "Without a U, r²SCAN+rVV10 can turn an insulating oxide or halide with moments into a metal.", "The magnetic orders were compared without spin–orbit coupling, which is strong on Re, and can change which is lowest.", "r²SCAN+rVV10 can give a metal moments that are too large, or that the real one lacks, and can choose the wrong order."], "caution": "Some of these results are doubtful; see the notes after them.", "values": {"magnetic_order": "ferromagnetic", "kind_of_order_is_decided_in_this_method": true, "net_moment_μB_per_formula_unit": 2.0, "magnetisation_T": 0.09, "site_moments_μB": {"Ag": -0.09, "Re": 1.41, "Cl1": -0.09, "Cl2": 0.07}, "spin_polarisation_at_fermi_level_percent": 100, "whole_band_gap_of_the_insulating_spin_eV": 1.38, "with_spin_orbit": {"sizes_of_spin_moments_μB": {"Re": 1.36}, "net_spin_moment_μB_per_formula_unit": 1.95}, "without_it_on_the_same_k_points": {"sizes_of_spin_moments_μB": {"Re": 1.41}, "net_spin_moment_μB_per_formula_unit": 2.0}, "list_of_orders": [{"order": "parallel spins", "energy_meV_per_magnetic_atom": 0}, {"order": "spins opposed in none of the Re–Re pairs at 5.83 Å and 1/4 at 6.69 Å", "energy_meV_per_magnetic_atom": 19.3}, {"order": "spins opposed in none of the Re–Re pairs at 5.83 Å and half at 6.69 Å", "energy_meV_per_magnetic_atom": 36}, {"order": "spins opposed in half of the Re–Re pairs at 5.83 Å and half at 6.69 Å", "energy_meV_per_magnetic_atom": 42}, {"order": "spins opposed in all of the Re–Re pairs at 5.83 Å and all at 6.69 Å", "energy_meV_per_magnetic_atom": 81}]}, "structure": {"cell": {"a": 11.581, "b": 9.446, "c": 10.591, "beta": 117.16}, "sites": [["Ag", "8f", 0.0989, 0.1632, 0.1321], ["Re", "4e", 0, 0.7839, 0.25], ["Cl", "4e", 0, 0.3035, 0.25], ["Cl", "8f", 0.0907, 0.382, 0.9236], ["Cl", "8f", 0.0995, 0.0316, 0.9224], ["Cl", "8f", 0.1814, 0.2035, 0.7078]], "relaxed_in": "r²SCAN+rVV10", "starting_structure": "a calculated one from the Alexandria database"}, "ground_state": {"method": "r²SCAN+rVV10", "program": "dft", "energy_above_hull_meV_per_atom": 61}, "notes_on_the_results": {"notes": ["By their coarse meshes of k-points, the list's energies can be several meV off.", "This is the lowest state found from 19 collinear starts. The list's distances and energies, per Re, are from rougher runs with fewer k-points, on the structure relaxed from parallel spins. With the full k-points, and relaxed only where that promised a gain, the best other state of short period (spins opposed in none of the pairs at 5.83 Å and half at 6.69 Å) lies 35 meV per Re higher. An order that turns over less often, as with two layers up and two down, or unevenly, as with one spin in four, lies closer to parallel spins, at +19.2 meV per Re with the full k-points, but isn't counted as the best other state. The list leaves out further states, from +51 up.", "It is a half-metal, with its gap in the minority spin."]}}